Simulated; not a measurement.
{"material": "WSi₂ on AlGaN₂(10-10)", "family": "contacts to nitride semiconductors", "design": {"semiconductor": "AlGaN2", "face": "(10-10)", "contact": "WSi2"}, "name": "WSi₂ on AlGaN₂(10-10)", "semiconductor": "AlGaN2", "semiconductor_face": "(10-10)", "contact": "WSi2", "contact_structure": "MoSi₂ type", "contact_space_group": "I4/mmm", "spin": "none, so any magnetic order is left out", "terminating_element": null, "segregated_element": null, "method": "Periodic cells of alternating semiconductor and contact, each with two interfaces and its own orientation of the contact, which takes the strain. The learned potential PET-MAD chose each cell's endings and arrangement. Our DFT code then relaxed all but the semiconductor's middle in r²SCAN (PAW, 480 eV). A barrier joins r²SCAN's Fermi level to the bulk's HSE06 band edges through the electrostatic potential in that middle, with spin–orbit coupling in the valence edge. It is the named face's, and the interface energy is the mean of that face's and the opposite one's. The interface energy is against the bulk semiconductor and the strained contact, whose strain energy is the learned potential's, at the chemical potentials given, which are in the middle of any range that is left free, and against the pure element for any added atoms. That with no reservoir has each cell at the potentials that favour it least, of those that the two crystals allow with the difference between the two mixed elements held as given. A relaxation has settled once its forces are under 0.12 eV/Å and the next step promises under 0.03 eV, or once they are under 0.35 eV/Å and two steps have gained under 0.03 eV.", "check_against_measurements": {"summary": "This method failed its comparison with measurements on such contacts. Against published electron barriers of 13 contacts on GaN and AlN, it was 1.16 eV off (root mean square), though studies of n-type and p-type layers differ by more than that among themselves. Within one study, the difference between two contacts was 1.00 eV off, which is worse than the 0.42 eV of predicting none. AlGaN₂, BN, most compounds and interface energies are unchecked. That comparison came before the search was made to favour stoichiometric faces, and a rerun of most of its cases was still worse than predicting none. The calculated gaps of GaN and AlN are 3.15 and 5.61 eV, against a measured 3.43 (Liu et al., MRS Proceedings) and 6.02 (Physical Review B 82, 075208, 2010). So these values are this method's, and aren't known to be a real contact's.", "properties": {}}, "notes": ["this face is nonpolar, but the ordered crystal's two sides differ, so the barrier is one side's, and is rough, as the potential's slope in the semiconductor's middle is followed in a straight line to the face", "every interface is clean and at 0 K; the search lets the outer 3 to 4 Å of each crystal mix, which for a reactive metal can take up most or all of the contact, as that may be only 11 Å thick", "the search is short and can miss the lowest arrangement, and the barriers have no image lowering or band bending", "the k-mesh is shifted to leave out the zone's centre, so states at a band's very edge aren't sampled; a negative barrier means that the Fermi level lies in the band, and its size is rough", "VASP supplied the band edges' small steps from the k-mesh to the true extrema, and the spin–orbit shift", "the two mixed elements' chemical potentials differ as the energies of formation of AlN and GaN do, or as nearly as the contact allows", "in choosing the cells, any more or less N than a stoichiometric face has was priced at whichever end of the semiconductor's range of chemical potentials favours it least", "AlGaN₂ is an ordered crystal, which stands for the alloy with equal parts"], "electron_barrier_eV": 1.42, "hole_barrier_eV": 2.77, "hse06_band_gap_eV": 4.18, "interface_energy_J_per_m2": 2.26, "interface_energy_with_no_reservoir_J_per_m2": 2.38, "values_are": "means over the cells", "cells_without_a_result": 0, "barrier_standard_error_eV": 0.16, "barrier_standard_error_is": "from the 0.27 eV by which such a contact's cells usually scatter", "chemical_potentials_against_the_elements_eV": {"Al": -2.6, "Ga": -0.65, "N": -0.65, "W": -0.47, "Si": -0.23}, "cells": [{"contact_face": "(001)", "contact_strains_percent": [5.8, -2.1], "area_angstrom2": 64.1, "formula": "Al36Ga36N73Si48W24", "electron_barrier_eV": 1.6, "hole_barrier_eV": 2.59, "interface_energy_J_per_m2": 2.22, "rough_electron_barrier_at_the_opposite_face_eV": 1.13, "k_mesh": [4, 4, 1], "largest_force_eV_per_angstrom": 0.054, "relaxation_settled": true, "thickest_mixed_layer_angstrom": 0.4, "contact_atoms": 72, "contact_atoms_over_3.6_angstrom_from_the_semiconductors": 54, "structure_from_the_learned_potential": {"lattice_angstrom": [[6.291, 0.0, 0.0], [0.0, 10.195, 0.0], [-3.139, 2.442, 40.886]], "species": ["Si", "Si", "Si", "Si", "Si", "Si", "W", "W", "W", "W", "W", "W", "Si", "Si", "Si", "Si", "Si", "Si", "N", "N", "N", "N", "Al", "Al", "Al", "Al", "Ga", "Ga", "N", "N", "Ga", "Ga", "N", "N", "N", "N", "Al", "Al", "N", "N", "Al", "Al", "N", "N", "Ga", "Ga", "N", "N", "Ga", "Ga", "Al", "N", "Al", "N", "Al", "N", "Al", "N", "Ga", "N", "Ga", "N", "Ga", "N", "Ga", "N", "Al", "N", "Al", "N", "Al", "N", "Al", "N", "Ga", "N", "Ga", "N", "Ga", "N", "Ga", "N", "Al", "N", "Al", "N", "Al", "N", "Al", "N", "Ga", "N", "Ga", "N", "Ga", "N", "Ga", "N", "Al", "N", "Al", "N", "Al", "N", "Al", "N", "Ga", "N", "Ga", "N", "Ga", "N", "Ga", "N", "Al", "N", "Al", "N", "Al", "N", "Al", "N", "Ga", "N", "Ga", "N", "Ga", "N", "Ga", "N", "Al", "Al", "N", "N", "Al", "Al", "N", "N", "N", "Ga", "Ga", "Ga", "N", "N", "N", "Ga", "Al", "N", "N", "N", "Al", "Al", "Al", "N", "Ga", "Ga", "N", "N", "N", "N", "Ga", "Ga", "Si", "Si", "Si", "Si", "N", "Si", "Si", "W", "W", "W", "W", "W", "W", "Si", "Si", "Si", "Si", "Si", "Si", "Si", "Si", "Si", "Si", "Si", "Si", "W", "W", "W", "W", "W", "W", "Si", "Si", "Si", "Si", "Si", "Si", "Si", "Si", "Si", "Si", "Si", "Si", "W", "W", "W", "W", "W", "W", "Si", "Si", "Si", "Si", "Si", "Si"], "cartesian_positions_angstrom": [[3.139, 0.469, -15.971], [6.284, 0.469, -15.97], [3.14, 3.945, -15.797], [6.285, 3.945, -15.798], [3.138, 7.218, -15.753], [6.284, 7.218, -15.753], [4.71, 2.157, -14.737], [1.565, 2.157, -14.737], [4.709, 9.005, -14.688], [1.564, 9.005, -14.688], [1.562, 5.568, -14.404], [4.707, 5.569, -14.398], [6.285, 0.556, -13.474], [3.139, 0.556, -13.474], [6.284, 3.447, -13.231], [3.139, 3.447, -13.231], [6.286, 7.61, -13.14], [3.143, 7.61, -13.14], [6.289, 3.314, -11.447], [3.143, 3.314, -11.447], [6.29, 8.187, -11.41], [3.145, 8.187, -11.41], [0.001, 5.215, -11.376], [3.148, 5.215, -11.376], [0.002, 10.13, -11.214], [3.147, 10.13, -11.214], [1.571, 2.551, -10.532], [4.716, 2.551, -10.532], [1.574, 5.694, -10.454], [4.72, 5.694, -10.452], [1.572, 7.624, -10.41], [4.718, 7.625, -10.41], [1.574, 0.566, -10.361], [4.719, 0.566, -10.361], [1.572, 3.198, -8.702], [4.717, 3.198, -8.702], [1.574, 5.085, -8.622], [4.719, 5.085, -8.622], [1.572, 8.313, -8.629], [4.718, 8.313, -8.629], [1.573, 10.21, -8.546], [4.719, 10.21, -8.546], [3.146, 5.669, -7.736], [0.0, 5.669, -7.736], [6.29, 2.55, -7.741], [3.145, 2.55, -7.741], [0.0, 0.588, -7.688], [3.146, 0.588, -7.688], [6.29, 7.633, -7.703], [3.145, 7.633, -7.703], [3.146, 0.009, -5.873], [3.145, 8.308, -5.912], [3.146, 5.102, -5.893], [3.145, 3.211, -5.93], [0.001, 0.009, -5.873], [-0.0, 8.308, -5.912], [0.001, 5.102, -5.893], [-0.0, 3.211, -5.93], [1.573, 7.647, -4.994], [1.573, 5.681, -4.994], [1.573, 2.55, -4.994], [1.573, 0.584, -4.994], [4.718, 7.647, -4.994], [4.718, 5.681, -4.994], [4.718, 2.55, -4.994], [4.718, 0.584, -4.994], [4.718, 0.012, -3.178], [4.718, 8.314, -3.178], [4.718, 5.109, -3.178], [4.718, 3.217, -3.178], [1.573, 0.012, -3.178], [1.573, 8.314, -3.178], [1.573, 5.109, -3.178], [1.573, 3.217, -3.178], [3.145, 7.647, -2.27], [3.145, 5.681, -2.27], [3.145, 2.55, -2.27], [3.145, 0.584, -2.27], [0.0, 7.647, -2.27], [0.0, 5.681, -2.27], [0.0, 2.55, -2.27], [0.0, 0.584, -2.27], [0.0, 0.012, -0.454], [0.0, 8.314, -0.454], [0.0, 5.109, -0.454], [0.0, 3.217, -0.454], [3.145, 0.012, -0.454], [3.145, 8.314, -0.454], [3.145, 5.109, -0.454], [3.145, 3.217, -0.454], [4.718, 7.647, 0.454], [4.718, 5.681, 0.454], [4.718, 2.55, 0.454], [4.718, 0.584, 0.454], [1.573, 7.647, 0.454], [1.573, 5.681, 0.454], [1.573, 2.55, 0.454], [1.573, 0.584, 0.454], [1.573, 0.012, 2.27], [1.573, 8.314, 2.27], [1.573, 5.109, 2.27], [1.573, 3.217, 2.27], [4.718, 0.012, 2.27], [4.718, 8.314, 2.27], [4.718, 5.109, 2.27], [4.718, 3.217, 2.27], [0.0, 7.647, 3.178], [0.0, 5.681, 3.178], [0.0, 2.55, 3.178], [0.0, 0.584, 3.178], [3.145, 7.647, 3.178], [3.145, 5.681, 3.178], [3.145, 2.55, 3.178], [3.145, 0.584, 3.178], [3.145, 0.012, 4.994], [3.145, 8.314, 4.994], [3.145, 5.109, 4.994], [3.145, 3.217, 4.994], [0.0, 0.012, 4.994], [0.0, 8.314, 4.994], [0.0, 5.109, 4.994], [0.0, 3.217, 4.994], [1.572, 7.648, 5.878], [1.569, 5.683, 5.905], [1.568, 2.552, 5.9], [1.571, 0.59, 5.919], [4.719, 7.648, 5.878], [4.721, 5.683, 5.904], [4.724, 2.552, 5.9], [4.719, 0.59, 5.92], [4.726, 5.1, 7.698], [1.566, 5.099, 7.698], [1.566, 8.318, 7.695], [4.724, 8.318, 7.695], [4.725, 10.21, 7.726], [1.568, 10.21, 7.726], [4.733, 3.207, 7.746], [1.558, 3.207, 7.746], [3.146, 5.694, 8.581], [3.145, 7.66, 8.558], [6.291, 7.642, 8.573], [3.146, 2.527, 8.601], [6.291, 5.667, 8.643], [3.146, 0.575, 8.659], [6.291, 0.59, 8.681], [6.291, 2.547, 8.687], [3.146, 5.082, 10.334], [3.144, 8.326, 10.373], [6.29, 8.323, 10.378], [3.146, 3.207, 10.402], [6.291, 5.068, 10.438], [3.146, 10.218, 10.473], [6.292, 10.224, 10.489], [6.291, 3.193, 10.595], [1.575, 7.658, 11.267], [4.713, 7.659, 11.266], [1.611, 5.627, 11.294], [4.68, 5.628, 11.294], [4.712, 0.634, 11.412], [1.579, 0.635, 11.414], [1.651, 2.66, 11.49], [4.642, 2.66, 11.494], [1.682, 5.065, 13.004], [4.609, 5.07, 13.005], [4.696, 0.742, 13.205], [1.593, 0.748, 13.207], [6.29, 4.677, 13.388], [1.553, 8.047, 13.533], [4.746, 8.046, 13.533], [3.142, 2.947, 14.236], [6.29, 2.927, 14.671], [3.144, 6.314, 14.721], [0.001, 9.698, 14.766], [3.146, 9.683, 14.774], [6.29, 6.363, 14.81], [4.706, 1.279, 15.844], [1.589, 1.279, 15.844], [4.655, 4.552, 15.85], [1.639, 4.55, 15.85], [4.723, 8.004, 16.037], [1.569, 8.002, 16.037], [0.002, 9.751, 17.28], [0.001, 6.298, 17.285], [0.0, 2.915, 17.19], [3.146, 9.738, 17.283], [3.146, 6.295, 17.267], [3.146, 2.911, 17.198], [4.711, 1.235, 18.528], [4.715, 8.021, 18.6], [4.71, 4.602, 18.517], [1.576, 1.234, 18.528], [1.573, 8.021, 18.6], [1.578, 4.602, 18.518], [0.0, 9.721, 19.838], [0.0, 6.318, 19.833], [0.001, 2.919, 19.787], [3.146, 9.722, 19.839], [3.146, 6.318, 19.83], [3.146, 2.92, 19.797], [4.72, 1.214, 21.134], [4.719, 8.022, 21.177], [4.72, 4.627, 21.121], [1.572, 1.214, 21.134], [1.574, 8.022, 21.176], [1.572, 4.627, 21.121], [3.143, 2.917, 22.358], [3.143, 9.695, 22.452], [3.143, 6.35, 22.437], [6.288, 2.917, 22.357], [6.289, 9.694, 22.453], [6.288, 6.351, 22.438], [4.718, 1.189, 23.695], [4.717, 8.028, 23.799], [4.718, 4.644, 23.66], [1.573, 1.189, 23.695], [1.572, 8.028, 23.799], [1.573, 4.644, 23.66]]}, "structure_relaxed_in_r2scan": {"lattice_angstrom": [[6.291, 0.0, 0.0], [0.0, 10.195, 0.0], [-3.142, 2.529, 40.974]], "species": ["Si", "Si", "Si", "Si", "Si", "Si", "W", "W", "W", "W", "W", "W", "Si", "Si", "Si", "Si", "Si", "Si", "N", "N", "N", "N", "Al", "Al", "Al", "Al", "Ga", "Ga", "N", "N", "Ga", "Ga", "N", "N", "N", "N", "Al", "Al", "N", "N", "Al", "Al", "N", "N", "Ga", "Ga", "N", "N", "Ga", "Ga", "Al", "N", "Al", "N", "Al", "N", "Al", "N", "Ga", "N", "Ga", "N", "Ga", "N", "Ga", "N", "Al", "N", "Al", "N", "Al", "N", "Al", "N", "Ga", "N", "Ga", "N", "Ga", "N", "Ga", "N", "Al", "N", "Al", "N", "Al", "N", "Al", "N", "Ga", "N", "Ga", "N", "Ga", "N", "Ga", "N", "Al", "N", "Al", "N", "Al", "N", "Al", "N", "Ga", "N", "Ga", "N", "Ga", "N", "Ga", "N", "Al", "N", "Al", "N", "Al", "N", "Al", "N", "Ga", "N", "Ga", "N", "Ga", "N", "Ga", "N", "Al", "Al", "N", "N", "Al", "Al", "N", "N", "N", "Ga", "Ga", "Ga", "N", "N", "N", "Ga", "Al", "N", "N", "N", "Al", "Al", "Al", "N", "Ga", "Ga", "N", "N", "N", "N", "Ga", "Ga", "Si", "Si", "Si", "Si", "N", "Si", "Si", "W", "W", "W", "W", "W", "W", "Si", "Si", "Si", "Si", "Si", "Si", "Si", "Si", "Si", "Si", "Si", "Si", "W", "W", "W", "W", "W", "W", "Si", "Si", "Si", "Si", "Si", "Si", "Si", "Si", "Si", "Si", "Si", "Si", "W", "W", "W", "W", "W", "W", "Si", "Si", "Si", "Si", "Si", "Si"], "cartesian_positions_angstrom": [[3.129, 0.462, -15.984], [6.304, 0.459, -15.985], [3.13, 3.91, -15.873], [6.3, 3.91, -15.874], [3.135, 7.23, -15.825], [6.3, 7.233, -15.824], [4.72, 2.161, -14.768], [1.568, 2.175, -14.732], [4.716, 8.985, -14.738], [1.573, 8.976, -14.688], [1.569, 5.543, -14.6], [4.716, 5.593, -14.04], [6.285, 0.553, -13.494], [3.15, 0.572, -13.492], [6.23, 3.474, -13.254], [3.205, 3.462, -13.252], [6.203, 7.656, -13.15], [3.232, 7.648, -13.15], [6.288, 3.313, -11.442], [3.148, 3.312, -11.441], [6.278, 8.236, -11.391], [3.157, 8.237, -11.394], [-0.096, 5.234, -11.391], [3.244, 5.233, -11.396], [-0.001, 10.173, -11.227], [3.146, 10.174, -11.229], [1.572, 2.564, -10.564], [4.718, 2.559, -10.542], [1.574, 5.698, -10.521], [4.718, 5.724, -10.33], [1.573, 7.629, -10.459], [4.717, 7.647, -10.403], [1.572, 0.589, -10.352], [4.718, 0.592, -10.348], [1.573, 3.21, -8.707], [4.718, 3.199, -8.683], [1.573, 5.101, -8.675], [4.718, 5.088, -8.585], [1.573, 8.31, -8.643], [4.718, 8.332, -8.608], [1.573, 10.214, -8.567], [4.718, 10.227, -8.556], [3.131, 5.676, -7.719], [0.015, 5.676, -7.719], [6.298, 2.554, -7.754], [3.138, 2.554, -7.754], [0.004, 0.593, -7.678], [3.141, 0.593, -7.678], [6.294, 7.638, -7.717], [3.142, 7.638, -7.717], [3.144, 0.011, -5.883], [3.144, 8.309, -5.905], [3.139, 5.103, -5.901], [3.144, 3.21, -5.923], [0.001, 0.011, -5.883], [0.002, 8.308, -5.905], [0.006, 5.103, -5.902], [0.001, 3.21, -5.923], [1.573, 7.647, -4.994], [1.573, 5.681, -4.994], [1.573, 2.55, -4.994], [1.573, 0.584, -4.994], [4.718, 7.647, -4.994], [4.718, 5.681, -4.994], [4.718, 2.55, -4.994], [4.718, 0.584, -4.994], [4.718, 0.012, -3.178], [4.718, 8.314, -3.178], [4.718, 5.109, -3.178], [4.718, 3.217, -3.178], [1.573, 0.012, -3.178], [1.573, 8.314, -3.178], [1.573, 5.109, -3.178], [1.573, 3.217, -3.178], [3.145, 7.647, -2.27], [3.145, 5.681, -2.27], [3.145, 2.55, -2.27], [3.145, 0.584, -2.27], [0.0, 7.647, -2.27], [0.0, 5.681, -2.27], [0.0, 2.55, -2.27], [0.0, 0.584, -2.27], [0.0, 0.012, -0.454], [0.0, 8.314, -0.454], [0.0, 5.109, -0.454], [0.0, 3.217, -0.454], [3.145, 0.012, -0.454], [3.145, 8.314, -0.454], [3.145, 5.109, -0.454], [3.145, 3.217, -0.454], [4.718, 7.647, 0.454], [4.718, 5.681, 0.454], [4.718, 2.55, 0.454], [4.718, 0.584, 0.454], [1.573, 7.647, 0.454], [1.573, 5.681, 0.454], [1.573, 2.55, 0.454], [1.573, 0.584, 0.454], [1.573, 0.012, 2.27], [1.573, 8.314, 2.27], [1.573, 5.109, 2.27], [1.573, 3.217, 2.27], [4.718, 0.012, 2.27], [4.718, 8.314, 2.27], [4.718, 5.109, 2.27], [4.718, 3.217, 2.27], [0.0, 7.647, 3.178], [0.0, 5.681, 3.178], [0.0, 2.55, 3.178], [0.0, 0.584, 3.178], [3.145, 7.647, 3.178], [3.145, 5.681, 3.178], [3.145, 2.55, 3.178], [3.145, 0.584, 3.178], [3.145, 0.012, 4.994], [3.145, 8.314, 4.994], [3.145, 5.109, 4.994], [3.145, 3.217, 4.994], [0.0, 0.012, 4.994], [0.0, 8.314, 4.994], [0.0, 5.109, 4.994], [0.0, 3.217, 4.994], [1.572, 7.649, 5.892], [1.569, 5.685, 5.895], [1.564, 2.551, 5.912], [1.571, 0.59, 5.906], [4.719, 7.649, 5.892], [4.721, 5.685, 5.895], [4.726, 2.551, 5.912], [4.72, 0.59, 5.906], [4.726, 5.104, 7.708], [1.565, 5.104, 7.708], [1.566, 8.32, 7.691], [4.725, 8.32, 7.691], [4.726, 10.213, 7.731], [1.565, 10.213, 7.731], [4.74, 3.211, 7.732], [1.551, 3.211, 7.732], [3.145, 5.708, 8.573], [3.145, 7.67, 8.584], [6.291, 7.649, 8.599], [3.145, 2.534, 8.596], [6.291, 5.676, 8.638], [3.145, 0.582, 8.636], [6.291, 0.597, 8.668], [6.291, 2.554, 8.719], [3.146, 5.112, 10.348], [3.145, 8.332, 10.381], [6.291, 8.327, 10.38], [3.146, 3.241, 10.35], [6.291, 5.089, 10.46], [3.145, 10.217, 10.465], [6.291, 10.223, 10.498], [6.291, 3.209, 10.594], [1.572, 7.686, 11.319], [4.718, 7.686, 11.319], [1.609, 5.662, 11.299], [4.682, 5.662, 11.299], [4.707, 0.645, 11.368], [1.583, 0.646, 11.369], [1.691, 2.69, 11.499], [4.6, 2.69, 11.499], [1.702, 5.059, 13.008], [4.589, 5.059, 13.009], [4.637, 0.765, 13.168], [1.653, 0.766, 13.168], [6.291, 4.738, 13.377], [1.558, 8.144, 13.577], [4.734, 8.144, 13.577], [3.145, 2.991, 14.019], [6.292, 3.028, 14.732], [3.146, 6.323, 14.726], [0.001, 9.849, 14.762], [3.146, 9.772, 14.785], [6.292, 6.406, 14.814], [4.71, 1.356, 15.894], [1.584, 1.356, 15.893], [4.662, 4.628, 15.912], [1.631, 4.626, 15.91], [4.738, 8.07, 16.036], [1.554, 8.07, 16.036], [-0.0, 9.813, 17.306], [0.0, 6.384, 17.308], [0.0, 2.997, 17.257], [3.146, 9.798, 17.319], [3.147, 6.383, 17.3], [3.146, 2.984, 17.298], [4.71, 1.308, 18.56], [4.715, 8.099, 18.611], [4.714, 4.681, 18.55], [1.583, 1.308, 18.565], [1.579, 8.1, 18.614], [1.579, 4.682, 18.554], [-0.002, 9.804, 19.857], [-0.001, 6.398, 19.852], [-0.002, 2.99, 19.832], [3.149, 9.798, 19.863], [3.149, 6.395, 19.852], [3.149, 2.995, 19.838], [4.721, 1.285, 21.182], [4.721, 8.097, 21.202], [4.723, 4.709, 21.172], [1.573, 1.288, 21.18], [1.573, 8.096, 21.198], [1.57, 4.704, 21.171], [3.15, 2.998, 22.424], [3.143, 9.778, 22.487], [3.141, 6.413, 22.471], [6.288, 2.994, 22.43], [6.295, 9.78, 22.492], [6.297, 6.418, 22.477], [4.721, 1.275, 23.741], [4.719, 8.103, 23.802], [4.721, 4.715, 23.713], [1.573, 1.28, 23.72], [1.574, 8.1, 23.755], [1.573, 4.705, 23.696]]}}, {"contact_face": "(112)", "contact_strains_percent": [6.2, -1.8], "area_angstrom2": 64.1, "formula": "Al36Ga40N76Si40W18", "electron_barrier_eV": 1.37, "hole_barrier_eV": 2.82, "interface_energy_J_per_m2": 2.31, "rough_electron_barrier_at_the_opposite_face_eV": 1.55, "k_mesh": [4, 4, 1], "largest_force_eV_per_angstrom": 0.075, "relaxation_settled": true, "thickest_mixed_layer_angstrom": 0.0, "contact_atoms": 58, "contact_atoms_over_3.6_angstrom_from_the_semiconductors": 38, "structure_from_the_learned_potential": {"lattice_angstrom": [[-6.291, 0.0, 0.0], [-3.145, -10.195, 0.0], [-0.939, 4.54, 39.092]], "species": ["Si", "Si", "Si", "W", "W", "W", "Si", "Si", "Si", "Si", "Si", "Si", "W", "W", "W", "Si", "Si", "Si", "Ga", "Ga", "N", "N", "Ga", "N", "N", "Ga", "N", "N", "N", "Al", "Al", "Al", "N", "Al", "N", "N", "Ga", "N", "N", "Ga", "Ga", "Ga", "Al", "Al", "N", "N", "Al", "Al", "N", "N", "N", "N", "N", "N", "Ga", "Ga", "Ga", "Ga", "Al", "N", "Al", "N", "Al", "N", "Al", "N", "Ga", "N", "Ga", "N", "Ga", "N", "Ga", "N", "Al", "N", "Al", "N", "Al", "N", "Al", "N", "Ga", "N", "Ga", "N", "Ga", "N", "Ga", "N", "Al", "N", "Al", "N", "Al", "N", "Al", "N", "Ga", "N", "Ga", "N", "Ga", "N", "Ga", "N", "Al", "N", "Al", "N", "Al", "N", "Al", "N", "Ga", "N", "Ga", "N", "Ga", "N", "Ga", "N", "Al", "N", "Al", "N", "Al", "N", "Al", "N", "Ga", "N", "Ga", "N", "Ga", "N", "Ga", "N", "Al", "Al", "Al", "Al", "N", "N", "N", "N", "N", "N", "Ga", "Ga", "Ga", "N", "N", "Ga", "Al", "Al", "N", "N", "Al", "Al", "N", "N", "Ga", "N", "N", "N", "N", "Ga", "Ga", "Ga", "Si", "Si", "Si", "Si", "Si", "Si", "Si", "W", "W", "W", "Si", "Si", "Si", "Si", "Si", "Si", "W", "W", "W", "Si", "Si", "Si", "Si", "Si", "Si", "W", "W", "W", "Si", "Si", "Si", "Si", "Si", "Si", "W", "W", "W", "Si", "Si", "Si"], "cartesian_positions_angstrom": [[-4.528, -7.36, -17.581], [-1.408, -3.929, -17.452], [-4.519, -0.599, -17.369], [-2.159, -6.518, -16.983], [-5.327, -3.094, -16.893], [-5.285, -9.947, -16.721], [-6.133, -5.566, -16.224], [-2.914, -8.984, -16.173], [-3.019, -2.172, -15.924], [-3.654, -4.776, -15.864], [-6.831, -8.185, -15.666], [-0.51, -1.553, -15.491], [-4.517, -7.167, -15.092], [-1.464, -4.023, -14.848], [-4.584, -0.427, -14.756], [-8.281, -6.449, -14.516], [-4.742, -9.6, -14.109], [-4.686, -5.094, -13.731], [-6.058, -2.357, -13.234], [-3.288, -2.398, -13.226], [-6.251, -9.75, -13.178], [-3.202, -9.771, -13.167], [-6.329, -7.655, -13.187], [-6.146, -4.356, -13.161], [-3.248, -4.359, -13.041], [-3.172, -7.817, -13.0], [-6.314, -6.969, -11.39], [-6.284, -1.913, -11.366], [-3.134, -1.892, -11.36], [-3.145, -0.022, -11.347], [-6.309, -5.051, -11.354], [-6.296, -0.048, -11.329], [-3.148, -6.982, -11.303], [-3.127, -5.07, -11.29], [-7.866, -9.619, -10.468], [-4.723, -9.613, -10.456], [-1.569, -2.565, -10.459], [-1.561, -4.521, -10.431], [-4.728, -4.537, -10.428], [-4.708, -2.574, -10.435], [-4.746, -7.652, -10.419], [-7.855, -7.661, -10.412], [-4.718, 0.0, -8.624], [-1.574, 0.0, -8.622], [-1.57, -1.894, -8.65], [-4.716, -1.892, -8.641], [-4.724, -5.097, -8.602], [-7.856, -5.093, -8.601], [-7.86, -6.988, -8.623], [-4.73, -6.99, -8.624], [-3.146, -9.617, -7.729], [-6.293, -9.619, -7.726], [-3.145, -4.519, -7.721], [-6.291, -4.514, -7.711], [-3.141, -2.552, -7.719], [-6.291, -2.55, -7.717], [-3.149, -7.654, -7.712], [-6.294, -7.657, -7.699], [-3.145, -5.089, -5.893], [-3.146, -6.984, -5.91], [-6.29, -5.088, -5.889], [-6.292, -6.983, -5.903], [-3.145, -10.187, -5.897], [-6.291, -1.886, -5.911], [-6.29, -10.19, -5.895], [-3.145, -1.888, -5.912], [-4.718, -7.645, -4.994], [-4.718, -9.611, -4.994], [-7.864, -7.645, -4.994], [-7.864, -9.611, -4.994], [-1.573, -2.548, -4.994], [-1.573, -4.514, -4.994], [-4.718, -2.548, -4.994], [-4.718, -4.514, -4.994], [-1.573, -5.086, -3.178], [-7.864, -6.978, -3.178], [-4.718, -5.086, -3.178], [-4.718, -6.978, -3.178], [-7.864, -10.184, -3.178], [-4.718, -1.881, -3.178], [-4.718, -10.184, -3.178], [-1.573, -1.881, -3.178], [-3.145, -7.645, -2.27], [-3.145, -9.611, -2.27], [-6.291, -7.645, -2.27], [-6.291, -9.611, -2.27], [-6.291, -2.548, -2.27], [-6.291, -4.514, -2.27], [-3.145, -2.548, -2.27], [-3.145, -4.514, -2.27], [-6.291, -5.086, -0.454], [-6.291, -6.978, -0.454], [-3.145, -5.086, -0.454], [-3.145, -6.978, -0.454], [-6.291, -10.184, -0.454], [-3.145, -1.881, -0.454], [-3.145, -10.184, -0.454], [-6.291, -1.881, -0.454], [-7.864, -7.645, 0.454], [-7.864, -9.611, 0.454], [-4.718, -7.645, 0.454], [-4.718, -9.611, 0.454], [-4.718, -2.548, 0.454], [-4.718, -4.514, 0.454], [-1.573, -2.548, 0.454], [-1.573, -4.514, 0.454], [-4.718, -5.086, 2.27], [-4.718, -6.978, 2.27], [-1.573, -5.086, 2.27], [-7.864, -6.978, 2.27], [-4.718, -10.184, 2.27], [-1.573, -1.881, 2.27], [-7.864, -10.184, 2.27], [-4.718, -1.881, 2.27], [-6.291, -7.645, 3.178], [-6.291, -9.611, 3.178], [-3.145, -7.645, 3.178], [-3.145, -9.611, 3.178], [-3.145, -2.548, 3.178], [-3.145, -4.514, 3.178], [-6.291, -2.548, 3.178], [-6.291, -4.514, 3.178], [-3.145, -5.086, 4.994], [-3.145, -6.978, 4.994], [-6.291, -5.086, 4.994], [-6.291, -6.978, 4.994], [-3.145, -10.184, 4.994], [-6.291, -1.881, 4.994], [-6.291, -10.184, 4.994], [-3.145, -1.881, 4.994], [-4.719, -7.645, 5.888], [-4.715, -9.611, 5.914], [-7.864, -7.646, 5.877], [-7.866, -9.61, 5.907], [-1.569, -2.54, 5.901], [-1.569, -4.503, 5.907], [-4.722, -2.548, 5.894], [-4.719, -4.512, 5.913], [-4.724, -0.001, 7.697], [-7.85, -5.081, 7.698], [-4.716, -5.092, 7.71], [-1.566, 0.006, 7.712], [-7.873, -6.973, 7.697], [-4.726, -6.986, 7.724], [-4.728, -1.891, 7.735], [-1.564, -1.887, 7.756], [-6.298, -9.604, 8.6], [-3.132, -4.517, 8.613], [-3.139, -7.663, 8.581], [-6.318, -7.638, 8.591], [-3.154, -2.561, 8.611], [-6.282, -4.508, 8.653], [-3.136, -9.628, 8.654], [-6.284, -2.544, 8.671], [-3.17, -0.009, 10.357], [-3.083, -5.092, 10.384], [-3.149, -6.996, 10.407], [-3.204, -1.883, 10.436], [-6.292, -5.075, 10.446], [-6.258, -0.008, 10.458], [-6.358, -6.966, 10.423], [-6.25, -1.886, 10.562], [-4.754, -7.652, 11.24], [-4.746, -9.689, 11.29], [-4.643, -4.577, 11.335], [-1.562, -4.392, 11.328], [-7.815, -9.602, 11.365], [-1.627, -2.351, 11.418], [-7.905, -7.574, 11.445], [-4.668, -2.546, 11.533], [-4.454, -5.38, 12.902], [-4.978, -10.017, 13.073], [-1.633, -4.147, 13.114], [-7.594, -9.963, 13.116], [-5.242, -7.614, 13.581], [-2.312, -6.564, 13.666], [-5.643, -2.945, 13.863], [-3.101, -2.06, 14.242], [-3.146, -8.887, 14.558], [-6.281, -5.428, 14.586], [-0.826, -1.121, 15.013], [-3.922, -4.495, 15.158], [-7.11, -8.033, 15.213], [-4.704, -0.39, 15.702], [-1.583, -3.731, 15.747], [-4.692, -7.144, 15.859], [-2.358, -6.273, 16.408], [-5.484, -2.858, 16.372], [-5.503, -9.684, 16.463], [-3.134, -8.836, 17.07], [-6.299, -5.417, 17.104], [-3.12, -1.985, 16.948], [-3.912, -4.59, 17.728], [-0.771, -1.18, 17.664], [-7.059, -7.982, 17.754], [-4.708, -0.331, 18.324], [-4.698, -7.091, 18.391], [-1.554, -3.712, 18.329], [-2.339, -6.238, 19.023], [-5.496, -2.835, 18.97], [-5.489, -9.636, 18.994], [-3.106, -2.013, 19.572], [-3.127, -8.789, 19.673], [-6.262, -5.427, 19.716], [-7.05, -7.914, 20.326], [-3.909, -4.549, 20.317], [-0.77, -1.138, 20.254], [-1.539, -3.681, 20.913], [-4.694, -0.254, 20.832], [-4.693, -7.057, 21.001]]}, "structure_relaxed_in_r2scan": {"lattice_angstrom": [[-6.291, 0.0, 0.0], [-3.145, -10.195, 0.0], [-0.937, 4.506, 39.122]], "species": ["Si", "Si", "Si", "W", "W", "W", "Si", "Si", "Si", "Si", "Si", "Si", "W", "W", "W", "Si", "Si", "Si", "Ga", "Ga", "N", "N", "Ga", "N", "N", "Ga", "N", "N", "N", "Al", "Al", "Al", "N", "Al", "N", "N", "Ga", "N", "N", "Ga", "Ga", "Ga", "Al", "Al", "N", "N", "Al", "Al", "N", "N", "N", "N", "N", "N", "Ga", "Ga", "Ga", "Ga", "Al", "N", "Al", "N", "Al", "N", "Al", "N", "Ga", "N", "Ga", "N", "Ga", "N", "Ga", "N", "Al", "N", "Al", "N", "Al", "N", "Al", "N", "Ga", "N", "Ga", "N", "Ga", "N", "Ga", "N", "Al", "N", "Al", "N", "Al", "N", "Al", "N", "Ga", "N", "Ga", "N", "Ga", "N", "Ga", "N", "Al", "N", "Al", "N", "Al", "N", "Al", "N", "Ga", "N", "Ga", "N", "Ga", "N", "Ga", "N", "Al", "N", "Al", "N", "Al", "N", "Al", "N", "Ga", "N", "Ga", "N", "Ga", "N", "Ga", "N", "Al", "Al", "Al", "Al", "N", "N", "N", "N", "N", "N", "Ga", "Ga", "Ga", "N", "N", "Ga", "Al", "Al", "N", "N", "Al", "Al", "N", "N", "Ga", "N", "N", "N", "N", "Ga", "Ga", "Ga", "Si", "Si", "Si", "Si", "Si", "Si", "Si", "W", "W", "W", "Si", "Si", "Si", "Si", "Si", "Si", "W", "W", "W", "Si", "Si", "Si", "Si", "Si", "Si", "W", "W", "W", "Si", "Si", "Si", "Si", "Si", "Si", "W", "W", "W", "Si", "Si", "Si"], "cartesian_positions_angstrom": [[-4.5, -7.332, -17.584], [-1.361, -3.916, -17.47], [-4.495, -0.586, -17.39], [-2.149, -6.504, -16.958], [-5.287, -3.075, -16.872], [-5.269, -9.973, -16.681], [-6.116, -5.558, -16.222], [-2.912, -9.0, -16.181], [-2.973, -2.187, -15.917], [-3.589, -4.716, -15.862], [-6.836, -8.186, -15.686], [-0.462, -1.501, -15.515], [-4.494, -7.168, -15.098], [-1.397, -4.042, -14.865], [-4.528, -0.459, -14.776], [-8.285, -6.449, -14.516], [-4.758, -9.559, -14.104], [-4.711, -5.081, -13.781], [-6.05, -2.334, -13.245], [-3.336, -2.4, -13.245], [-6.254, -9.7, -13.154], [-3.237, -9.764, -13.141], [-6.368, -7.636, -13.219], [-6.136, -4.328, -13.142], [-3.291, -4.344, -13.042], [-3.16, -7.814, -13.012], [-6.308, -6.958, -11.386], [-6.282, -1.905, -11.343], [-3.132, -1.884, -11.355], [-3.15, -0.013, -11.355], [-6.303, -5.042, -11.364], [-6.309, -0.04, -11.329], [-3.15, -6.976, -11.298], [-3.138, -5.065, -11.31], [-7.872, -9.609, -10.452], [-4.732, -9.603, -10.431], [-1.571, -2.556, -10.473], [-1.567, -4.512, -10.431], [-4.728, -4.524, -10.411], [-4.704, -2.566, -10.448], [-4.748, -7.644, -10.436], [-7.853, -7.65, -10.43], [-4.72, 0.006, -8.633], [-1.579, 0.005, -8.626], [-1.571, -1.89, -8.638], [-4.714, -1.888, -8.63], [-4.725, -5.092, -8.611], [-7.859, -5.088, -8.618], [-7.86, -6.984, -8.617], [-4.73, -6.986, -8.617], [-3.147, -9.613, -7.719], [-6.296, -9.614, -7.714], [-3.145, -4.515, -7.714], [-6.293, -4.511, -7.706], [-3.142, -2.551, -7.724], [-6.291, -2.548, -7.726], [-3.149, -7.651, -7.722], [-6.294, -7.653, -7.707], [-3.145, -5.089, -5.902], [-3.146, -6.985, -5.903], [-6.292, -5.087, -5.898], [-6.291, -6.983, -5.895], [-3.145, -10.187, -5.905], [-6.291, -1.886, -5.903], [-6.292, -10.189, -5.902], [-3.145, -1.888, -5.903], [-4.718, -7.645, -4.994], [-4.718, -9.611, -4.994], [-7.864, -7.645, -4.994], [-7.864, -9.611, -4.994], [-1.573, -2.548, -4.994], [-1.573, -4.514, -4.994], [-4.718, -2.548, -4.994], [-4.718, -4.514, -4.994], [-1.573, -5.086, -3.178], [-7.864, -6.978, -3.178], [-4.718, -5.086, -3.178], [-4.718, -6.978, -3.178], [-7.864, -10.184, -3.178], [-4.718, -1.881, -3.178], [-4.718, -10.184, -3.178], [-1.573, -1.881, -3.178], [-3.145, -7.645, -2.27], [-3.145, -9.611, -2.27], [-6.291, -7.645, -2.27], [-6.291, -9.611, -2.27], [-6.291, -2.548, -2.27], [-6.291, -4.514, -2.27], [-3.145, -2.548, -2.27], [-3.145, -4.514, -2.27], [-6.291, -5.086, -0.454], [-6.291, -6.978, -0.454], [-3.145, -5.086, -0.454], [-3.145, -6.978, -0.454], [-6.291, -10.184, -0.454], [-3.145, -1.881, -0.454], [-3.145, -10.184, -0.454], [-6.291, -1.881, -0.454], [-7.864, -7.645, 0.454], [-7.864, -9.611, 0.454], [-4.718, -7.645, 0.454], [-4.718, -9.611, 0.454], [-4.718, -2.548, 0.454], [-4.718, -4.514, 0.454], [-1.573, -2.548, 0.454], [-1.573, -4.514, 0.454], [-4.718, -5.086, 2.27], [-4.718, -6.978, 2.27], [-1.573, -5.086, 2.27], [-7.864, -6.978, 2.27], [-4.718, -10.184, 2.27], [-1.573, -1.881, 2.27], [-7.864, -10.184, 2.27], [-4.718, -1.881, 2.27], [-6.291, -7.645, 3.178], [-6.291, -9.611, 3.178], [-3.145, -7.645, 3.178], [-3.145, -9.611, 3.178], [-3.145, -2.548, 3.178], [-3.145, -4.514, 3.178], [-6.291, -2.548, 3.178], [-6.291, -4.514, 3.178], [-3.145, -5.086, 4.994], [-3.145, -6.978, 4.994], [-6.291, -5.086, 4.994], [-6.291, -6.978, 4.994], [-3.145, -10.184, 4.994], [-6.291, -1.881, 4.994], [-6.291, -10.184, 4.994], [-3.145, -1.881, 4.994], [-4.72, -7.646, 5.892], [-4.716, -9.61, 5.904], [-7.864, -7.646, 5.884], [-7.867, -9.608, 5.898], [-1.57, -2.539, 5.918], [-1.569, -4.5, 5.896], [-4.724, -2.546, 5.912], [-4.719, -4.507, 5.901], [-4.731, 0.005, 7.71], [-7.853, -5.072, 7.705], [-4.72, -5.081, 7.717], [-1.571, 0.01, 7.724], [-7.876, -6.967, 7.678], [-4.732, -6.977, 7.694], [-4.743, -1.886, 7.735], [-1.574, -1.882, 7.751], [-6.304, -9.595, 8.591], [-3.136, -4.499, 8.599], [-3.148, -7.654, 8.577], [-6.318, -7.631, 8.589], [-3.165, -2.545, 8.642], [-6.286, -4.49, 8.643], [-3.143, -9.619, 8.648], [-6.3, -2.528, 8.712], [-3.181, 0.008, 10.377], [-3.092, -5.083, 10.386], [-3.166, -6.975, 10.351], [-3.23, -1.867, 10.444], [-6.294, -5.064, 10.455], [-6.274, 0.009, 10.49], [-6.348, -6.947, 10.377], [-6.294, -1.874, 10.576], [-4.755, -7.629, 11.244], [-4.759, -9.657, 11.284], [-4.652, -4.549, 11.316], [-1.567, -4.391, 11.324], [-7.828, -9.57, 11.355], [-1.681, -2.336, 11.515], [-7.902, -7.514, 11.414], [-4.696, -2.52, 11.58], [-4.438, -5.29, 12.917], [-5.043, -9.947, 13.098], [-1.649, -4.261, 13.126], [-7.542, -9.83, 13.135], [-5.122, -7.52, 13.564], [-2.292, -6.678, 13.556], [-5.665, -2.912, 13.874], [-3.068, -2.128, 14.269], [-3.154, -8.862, 14.61], [-6.235, -5.441, 14.622], [-0.809, -1.146, 14.995], [-3.876, -4.538, 15.208], [-7.089, -8.021, 15.213], [-4.652, -0.419, 15.683], [-1.54, -3.746, 15.746], [-4.635, -7.16, 15.897], [-2.296, -6.284, 16.462], [-5.429, -2.882, 16.364], [-5.475, -9.712, 16.453], [-3.094, -8.849, 17.093], [-6.25, -5.444, 17.131], [-3.087, -2.013, 16.981], [-3.872, -4.603, 17.762], [-0.725, -1.192, 17.667], [-7.018, -7.996, 17.782], [-4.682, -0.36, 18.348], [-4.657, -7.114, 18.428], [-1.513, -3.724, 18.352], [-2.305, -6.257, 19.035], [-5.466, -2.845, 18.989], [-5.458, -9.656, 18.985], [-3.078, -2.045, 19.589], [-3.094, -8.815, 19.716], [-6.222, -5.447, 19.728], [-7.013, -7.934, 20.352], [-3.879, -4.559, 20.34], [-0.754, -1.16, 20.278], [-1.516, -3.694, 20.931], [-4.676, -0.281, 20.861], [-4.672, -7.09, 21.028]]}}, {"contact_face": "(112)", "contact_strains_percent": [6.2, -1.8], "area_angstrom2": 64.1, "formula": "Al32Ga36N68Si41W18", "electron_barrier_eV": 1.29, "hole_barrier_eV": 2.9, "interface_energy_J_per_m2": 2.26, "rough_electron_barrier_at_the_opposite_face_eV": 1.69, "k_mesh": [4, 4, 1], "largest_force_eV_per_angstrom": 0.079, "relaxation_settled": true, "thickest_mixed_layer_angstrom": 0.0, "contact_atoms": 59, "contact_atoms_over_3.6_angstrom_from_the_semiconductors": 38, "structure_from_the_learned_potential": {"lattice_angstrom": [[-6.291, 0.0, 0.0], [-3.145, -10.195, 0.0], [2.504, 2.676, 36.641]], "species": ["Si", "Si", "Si", "W", "W", "W", "Si", "Si", "Si", "Si", "Si", "Si", "W", "W", "W", "Si", "Si", "Si", "Si", "N", "Ga", "N", "Ga", "Ga", "Ga", "N", "N", "Al", "Al", "N", "N", "N", "N", "Al", "Al", "N", "N", "Ga", "Ga", "Ga", "Ga", "N", "N", "Al", "N", "Al", "N", "Al", "N", "Al", "N", "Ga", "N", "Ga", "N", "Ga", "N", "Ga", "N", "Al", "N", "Al", "N", "Al", "N", "Al", "N", "Ga", "N", "Ga", "N", "Ga", "N", "Ga", "N", "Al", "N", "Al", "N", "Al", "N", "Al", "N", "Ga", "N", "Ga", "N", "Ga", "N", "Ga", "N", "Al", "N", "Al", "N", "Al", "N", "Al", "N", "Ga", "N", "Ga", "N", "Ga", "N", "Ga", "N", "Al", "N", "Al", "N", "Al", "N", "Al", "N", "Ga", "N", "Ga", "N", "Ga", "N", "Ga", "N", "Al", "Al", "Al", "Al", "N", "N", "N", "N", "N", "Ga", "Ga", "N", "N", "Ga", "N", "Ga", "Al", "Al", "Al", "N", "N", "N", "Al", "N", "N", "Ga", "N", "N", "N", "Ga", "Ga", "Ga", "Si", "Si", "Si", "Si", "Si", "Si", "Si", "W", "W", "W", "Si", "Si", "Si", "Si", "Si", "Si", "W", "W", "W", "Si", "Si", "Si", "Si", "Si", "Si", "W", "W", "W", "Si", "Si", "Si", "Si", "Si", "Si", "W", "W", "W", "Si", "Si", "Si"], "cartesian_positions_angstrom": [[-3.375, -0.842, -15.093], [-3.364, -7.61, -15.058], [-6.504, -4.254, -14.98], [-5.734, -8.473, -14.463], [-5.762, -1.709, -14.457], [-2.579, -5.08, -14.382], [-1.779, -2.661, -13.665], [-8.024, -9.359, -13.656], [-4.963, -6.03, -13.63], [-4.222, -3.426, -13.239], [-4.303, -10.113, -13.166], [-7.281, -6.707, -13.071], [-3.412, -1.11, -12.586], [-3.28, -7.581, -12.53], [-6.458, -4.252, -12.387], [-5.942, -1.552, -11.98], [-3.15, -5.237, -11.431], [-3.194, -9.53, -10.973], [-6.331, -9.679, -10.877], [-1.692, -4.496, -10.662], [-1.752, -2.439, -10.643], [-4.565, -4.539, -10.553], [-7.696, -7.449, -10.554], [-4.964, -7.452, -10.551], [-4.374, -2.581, -10.458], [-4.748, -9.54, -10.076], [-7.916, -9.484, -10.066], [-7.857, -5.031, -8.738], [-4.712, -5.074, -8.692], [-1.564, -1.928, -8.717], [-7.865, -6.912, -8.689], [-4.746, -6.946, -8.669], [-4.689, -1.915, -8.661], [-4.733, -0.039, -8.398], [-1.577, -0.053, -8.4], [-6.288, -4.51, -7.798], [-3.134, -4.517, -7.771], [-3.154, -7.628, -7.776], [-6.285, -2.576, -7.769], [-6.305, -7.623, -7.734], [-3.118, -2.58, -7.713], [-6.301, -9.612, -7.615], [-3.156, -9.616, -7.609], [-3.141, -5.095, -5.917], [-3.146, -6.986, -5.937], [-6.292, -5.081, -5.923], [-6.294, -6.974, -5.919], [-3.146, -10.195, -5.834], [-6.291, -1.898, -5.94], [-6.291, -10.19, -5.833], [-3.14, -1.888, -5.916], [-4.718, -7.645, -4.994], [-4.718, -9.611, -4.994], [-7.864, -7.645, -4.994], [-7.864, -9.611, -4.994], [-1.573, -2.548, -4.994], [-1.573, -4.514, -4.994], [-4.718, -2.548, -4.994], [-4.718, -4.514, -4.994], [-1.573, -5.086, -3.178], [-7.864, -6.978, -3.178], [-4.718, -5.086, -3.178], [-4.718, -6.978, -3.178], [-7.864, -10.184, -3.178], [-4.718, -1.881, -3.178], [-4.718, -10.184, -3.178], [-1.573, -1.881, -3.178], [-3.145, -7.645, -2.27], [-3.145, -9.611, -2.27], [-6.291, -7.645, -2.27], [-6.291, -9.611, -2.27], [-6.291, -2.548, -2.27], [-6.291, -4.514, -2.27], [-3.145, -2.548, -2.27], [-3.145, -4.514, -2.27], [-6.291, -5.086, -0.454], [-6.291, -6.978, -0.454], [-3.145, -5.086, -0.454], [-3.145, -6.978, -0.454], [-6.291, -10.184, -0.454], [-3.145, -1.881, -0.454], [-3.145, -10.184, -0.454], [-6.291, -1.881, -0.454], [-7.864, -7.645, 0.454], [-7.864, -9.611, 0.454], [-4.718, -7.645, 0.454], [-4.718, -9.611, 0.454], [-4.718, -2.548, 0.454], [-4.718, -4.514, 0.454], [-1.573, -2.548, 0.454], [-1.573, -4.514, 0.454], [-4.718, -5.086, 2.27], [-4.718, -6.978, 2.27], [-1.573, -5.086, 2.27], [-7.864, -6.978, 2.27], [-4.718, -10.184, 2.27], [-1.573, -1.881, 2.27], [-7.864, -10.184, 2.27], [-4.718, -1.881, 2.27], [-6.291, -7.645, 3.178], [-6.291, -9.611, 3.178], [-3.145, -7.645, 3.178], [-3.145, -9.611, 3.178], [-3.145, -2.548, 3.178], [-3.145, -4.514, 3.178], [-6.291, -2.548, 3.178], [-6.291, -4.514, 3.178], [-3.145, -5.086, 4.994], [-3.145, -6.978, 4.994], [-6.291, -5.086, 4.994], [-6.291, -6.978, 4.994], [-3.145, -10.184, 4.994], [-6.291, -1.881, 4.994], [-6.291, -10.184, 4.994], [-3.145, -1.881, 4.994], [-4.717, -7.646, 5.878], [-4.723, -9.61, 5.901], [-7.862, -7.64, 5.892], [-7.864, -9.605, 5.903], [-1.575, -2.547, 5.897], [-1.575, -4.512, 5.919], [-4.715, -2.545, 5.895], [-4.716, -4.507, 5.913], [-1.588, 0.001, 7.691], [-4.724, 0.01, 7.693], [-4.708, -5.084, 7.713], [-7.865, -5.086, 7.722], [-4.71, -6.973, 7.697], [-7.853, -6.979, 7.733], [-4.708, -1.884, 7.736], [-1.578, -1.891, 7.744], [-3.165, -9.601, 8.584], [-6.262, -7.651, 8.589], [-3.153, -7.633, 8.594], [-6.303, -9.619, 8.629], [-6.285, -4.517, 8.633], [-6.283, -2.561, 8.612], [-3.145, -4.515, 8.673], [-3.145, -2.557, 8.654], [-0.042, -0.032, 10.33], [-3.189, -0.034, 10.409], [-6.266, -5.068, 10.42], [-6.193, -6.969, 10.426], [-3.173, -6.948, 10.43], [-6.265, -1.894, 10.441], [-3.151, -5.055, 10.491], [-3.147, -1.912, 10.53], [-7.95, -9.571, 11.223], [-7.835, -7.537, 11.207], [-4.744, -9.75, 11.3], [-1.54, -4.459, 11.367], [-4.741, -4.445, 11.387], [-4.681, -7.705, 11.424], [-4.744, -2.454, 11.474], [-1.511, -2.453, 11.48], [-8.242, -9.437, 12.956], [-1.545, -0.251, 13.008], [-7.558, -4.615, 13.146], [-5.013, -4.636, 13.151], [-7.499, -7.05, 13.512], [-3.967, -8.043, 13.764], [-3.867, -1.464, 13.802], [-6.359, -2.306, 14.298], [-6.346, -9.174, 14.561], [-3.18, -5.7, 14.576], [-2.35, -3.27, 15.004], [-5.542, -6.566, 15.187], [-8.693, -10.086, 15.267], [-4.773, -3.993, 15.715], [-1.608, -0.685, 15.722], [-7.917, -7.426, 15.849], [-3.983, -1.547, 16.371], [-3.973, -8.31, 16.404], [-7.112, -4.892, 16.473], [-6.35, -2.408, 16.987], [-3.194, -5.739, 17.078], [-6.317, -9.183, 17.075], [-5.562, -6.594, 17.732], [-8.704, -10.015, 17.746], [-2.411, -3.21, 17.689], [-1.636, -0.698, 18.318], [-4.764, -4.06, 18.363], [-7.924, -7.486, 18.369], [-7.129, -4.936, 19.0], [-3.985, -8.354, 18.993], [-3.982, -1.576, 19.004], [-6.363, -9.182, 19.636], [-6.35, -2.39, 19.669], [-3.214, -5.77, 19.67], [-2.42, -3.239, 20.308], [-5.575, -6.661, 20.291], [-8.715, -10.076, 20.278], [-7.924, -7.517, 20.949], [-1.641, -0.754, 20.909], [-4.782, -4.115, 20.962]]}, "structure_relaxed_in_r2scan": {"lattice_angstrom": [[-6.291, 0.0, 0.0], [-3.145, -10.195, 0.0], [2.469, 2.68, 36.651]], "species": ["Si", "Si", "Si", "W", "W", "W", "Si", "Si", "Si", "Si", "Si", "Si", "W", "W", "W", "Si", "Si", "Si", "Si", "N", "Ga", "N", "Ga", "Ga", "Ga", "N", "N", "Al", "Al", "N", "N", "N", "N", "Al", "Al", "N", "N", "Ga", "Ga", "Ga", "Ga", "N", "N", "Al", "N", "Al", "N", "Al", "N", "Al", "N", "Ga", "N", "Ga", "N", "Ga", "N", "Ga", "N", "Al", "N", "Al", "N", "Al", "N", "Al", "N", "Ga", "N", "Ga", "N", "Ga", "N", "Ga", "N", "Al", "N", "Al", "N", "Al", "N", "Al", "N", "Ga", "N", "Ga", "N", "Ga", "N", "Ga", "N", "Al", "N", "Al", "N", "Al", "N", "Al", "N", "Ga", "N", "Ga", "N", "Ga", "N", "Ga", "N", "Al", "N", "Al", "N", "Al", "N", "Al", "N", "Ga", "N", "Ga", "N", "Ga", "N", "Ga", "N", "Al", "Al", "Al", "Al", "N", "N", "N", "N", "N", "Ga", "Ga", "N", "N", "Ga", "N", "Ga", "Al", "Al", "Al", "N", "N", "N", "Al", "N", "N", "Ga", "N", "N", "N", "Ga", "Ga", "Ga", "Si", "Si", "Si", "Si", "Si", "Si", "Si", "W", "W", "W", "Si", "Si", "Si", "Si", "Si", "Si", "W", "W", "W", "Si", "Si", "Si", "Si", "Si", "Si", "W", "W", "W", "Si", "Si", "Si", "Si", "Si", "Si", "W", "W", "W", "Si", "Si", "Si"], "cartesian_positions_angstrom": [[-3.37, -0.808, -15.073], [-3.35, -7.595, -15.036], [-6.507, -4.256, -14.976], [-5.716, -8.477, -14.442], [-5.761, -1.704, -14.434], [-2.576, -5.071, -14.351], [-1.799, -2.646, -13.661], [-8.004, -9.317, -13.639], [-4.969, -6.013, -13.583], [-4.26, -3.441, -13.225], [-4.324, -10.158, -13.17], [-7.289, -6.698, -13.089], [-3.455, -1.108, -12.58], [-3.275, -7.539, -12.522], [-6.512, -4.205, -12.404], [-5.976, -1.556, -11.982], [-3.15, -5.228, -11.407], [-3.201, -9.518, -11.011], [-6.329, -9.623, -10.921], [-1.692, -4.494, -10.629], [-1.748, -2.442, -10.683], [-4.535, -4.515, -10.51], [-7.706, -7.448, -10.56], [-4.954, -7.442, -10.57], [-4.372, -2.56, -10.479], [-4.75, -9.54, -10.088], [-7.94, -9.468, -10.084], [-7.857, -5.028, -8.737], [-4.703, -5.072, -8.688], [-1.564, -1.921, -8.699], [-7.859, -6.91, -8.678], [-4.746, -6.944, -8.663], [-4.688, -1.902, -8.647], [-4.737, -0.028, -8.421], [-1.581, -0.048, -8.421], [-6.284, -4.505, -7.78], [-3.129, -4.513, -7.743], [-3.153, -7.626, -7.791], [-6.282, -2.569, -7.78], [-6.302, -7.618, -7.743], [-3.119, -2.575, -7.725], [-6.304, -9.601, -7.614], [-3.16, -9.606, -7.607], [-3.141, -5.096, -5.926], [-3.146, -6.99, -5.928], [-6.292, -5.081, -5.936], [-6.294, -6.976, -5.907], [-3.147, -10.194, -5.848], [-6.291, -1.897, -5.926], [-6.293, -10.188, -5.849], [-3.14, -1.887, -5.904], [-4.718, -7.645, -4.994], [-4.718, -9.611, -4.994], [-7.864, -7.645, -4.994], [-7.864, -9.611, -4.994], [-1.573, -2.548, -4.994], [-1.573, -4.514, -4.994], [-4.718, -2.548, -4.994], [-4.718, -4.514, -4.994], [-1.573, -5.086, -3.178], [-7.864, -6.978, -3.178], [-4.718, -5.086, -3.178], [-4.718, -6.978, -3.178], [-7.864, -10.184, -3.178], [-4.718, -1.881, -3.178], [-4.718, -10.184, -3.178], [-1.573, -1.881, -3.178], [-3.145, -7.645, -2.27], [-3.145, -9.611, -2.27], [-6.291, -7.645, -2.27], [-6.291, -9.611, -2.27], [-6.291, -2.548, -2.27], [-6.291, -4.514, -2.27], [-3.145, -2.548, -2.27], [-3.145, -4.514, -2.27], [-6.291, -5.086, -0.454], [-6.291, -6.978, -0.454], [-3.145, -5.086, -0.454], [-3.145, -6.978, -0.454], [-6.291, -10.184, -0.454], [-3.145, -1.881, -0.454], [-3.145, -10.184, -0.454], [-6.291, -1.881, -0.454], [-7.864, -7.645, 0.454], [-7.864, -9.611, 0.454], [-4.718, -7.645, 0.454], [-4.718, -9.611, 0.454], [-4.718, -2.548, 0.454], [-4.718, -4.514, 0.454], [-1.573, -2.548, 0.454], [-1.573, -4.514, 0.454], [-4.718, -5.086, 2.27], [-4.718, -6.978, 2.27], [-1.573, -5.086, 2.27], [-7.864, -6.978, 2.27], [-4.718, -10.184, 2.27], [-1.573, -1.881, 2.27], [-7.864, -10.184, 2.27], [-4.718, -1.881, 2.27], [-6.291, -7.645, 3.178], [-6.291, -9.611, 3.178], [-3.145, -7.645, 3.178], [-3.145, -9.611, 3.178], [-3.145, -2.548, 3.178], [-3.145, -4.514, 3.178], [-6.291, -2.548, 3.178], [-6.291, -4.514, 3.178], [-3.145, -5.086, 4.994], [-3.145, -6.978, 4.994], [-6.291, -5.086, 4.994], [-6.291, -6.978, 4.994], [-3.145, -10.184, 4.994], [-6.291, -1.881, 4.994], [-6.291, -10.184, 4.994], [-3.145, -1.881, 4.994], [-4.717, -7.649, 5.884], [-4.723, -9.611, 5.895], [-7.862, -7.643, 5.896], [-7.863, -9.607, 5.897], [-1.574, -2.549, 5.912], [-1.574, -4.512, 5.91], [-4.714, -2.548, 5.908], [-4.715, -4.508, 5.906], [-1.588, -0.004, 7.702], [-4.722, 0.004, 7.703], [-4.705, -5.088, 7.723], [-7.864, -5.088, 7.731], [-4.708, -6.981, 7.681], [-7.849, -6.985, 7.71], [-4.701, -1.89, 7.731], [-1.571, -1.896, 7.742], [-3.163, -9.605, 8.578], [-6.262, -7.655, 8.595], [-3.148, -7.636, 8.594], [-6.301, -9.624, 8.626], [-6.282, -4.516, 8.624], [-6.273, -2.564, 8.638], [-3.142, -4.513, 8.666], [-3.139, -2.561, 8.682], [-0.038, -0.04, 10.346], [-3.187, -0.05, 10.43], [-6.266, -5.07, 10.432], [-6.193, -6.967, 10.388], [-3.161, -6.942, 10.38], [-6.235, -1.902, 10.444], [-3.14, -5.057, 10.512], [-3.131, -1.93, 10.528], [-7.944, -9.57, 11.22], [-7.836, -7.519, 11.215], [-4.743, -9.769, 11.294], [-1.531, -4.453, 11.37], [-4.735, -4.462, 11.394], [-4.678, -7.691, 11.408], [-4.722, -2.464, 11.54], [-1.475, -2.444, 11.53], [-8.233, -9.431, 12.962], [-1.537, -0.171, 13.04], [-7.507, -4.619, 13.171], [-5.022, -4.718, 13.168], [-7.564, -7.065, 13.497], [-3.978, -7.909, 13.653], [-3.85, -1.466, 13.8], [-6.371, -2.23, 14.288], [-6.361, -9.136, 14.59], [-3.15, -5.688, 14.62], [-2.35, -3.22, 15.012], [-5.535, -6.54, 15.186], [-8.719, -10.012, 15.283], [-4.798, -3.96, 15.718], [-1.631, -0.641, 15.721], [-7.942, -7.384, 15.872], [-4.018, -1.504, 16.343], [-4.005, -8.269, 16.424], [-7.127, -4.854, 16.464], [-6.372, -2.361, 17.001], [-3.219, -5.706, 17.102], [-6.345, -9.125, 17.092], [-5.589, -6.563, 17.754], [-8.727, -9.984, 17.767], [-2.444, -3.18, 17.707], [-1.657, -0.662, 18.331], [-4.781, -4.018, 18.379], [-7.95, -7.454, 18.392], [-7.152, -4.901, 19.0], [-4.008, -8.313, 19.003], [-4.003, -1.538, 19.021], [-6.394, -9.144, 19.658], [-6.384, -2.354, 19.686], [-3.239, -5.741, 19.71], [-2.448, -3.208, 20.32], [-5.607, -6.63, 20.296], [-8.748, -10.039, 20.286], [-7.944, -7.475, 20.974], [-1.653, -0.713, 20.94], [-4.807, -4.09, 20.98]]}}], "notes_on_the_results": {"notes": ["the search could add or remove atoms at the chemical potentials given, as if from a reservoir, and the interface energy includes what that gained; had the two crystals been their only source, with pure elements left over or the alloy's proportions shifted, the same cells would give 2.38 J/m², or less if those elements reacted in turn"]}, "run_times": ["structure search with the learned potential PET-MAD, 7 runs (195 to 220 atoms): 596 to 1,315 s each on 16 vCPUs (AMD EPYC, Intel Xeon).", "r²SCAN relaxation in our DFT code, 3 runs (195 to 217 atoms): 174 to 586 s each on 16 vCPUs (AMD EPYC).", "r²SCAN single point in our DFT code (217 atoms): 1,686 s on 16 vCPUs (AMD EPYC).", "r²SCAN single point in our DFT code, 2 runs (195 to 210 atoms): 175 to 197 s each on 16 vCPUs (AMD EPYC)."]}